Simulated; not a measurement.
{"formula": "Y8Ir", "space_group": "P-62m", "property": "plasma frequency and Fermi velocity", "method": {"name": "r²SCAN", "program": "The DFT code and BoltzTraP2 26.3.1", "known_error": "In our tests on 28 metals, its plasma frequencies missed the measured ones by 13% in the median and were mostly too high, most of all in the magnets Fe and FeSn, at 1.7 and 2.6 times the measured."}, "notes": ["BoltzTraP2 interpolated the bands from 182 irreducible k-points. The sums over the Fermi surface are at 300 K, without spin–orbit coupling. The plasma frequency is Drude's, unscreened. All electrons are taken to have one mean free path λ, which isn't calculated. Correlations that make electrons heavier are left out.", "These are the figures of the magnetic order that is given, and can change much with that order."], "caution": "The crystal's structure or ground state is in some doubt; see the notes after the results.", "structure": {"cell": {"a": 9.183, "c": 3.732}, "sites": [["Y", "2c", "1/3", "2/3", 0], ["Y", "3f", 0.2351, 0, 0], ["Y", "3g", 0.6133, 0, 0.5], ["Ir", "1b", 0, 0, 0.5]], "relaxed_in": "r²SCAN", "starting_structure": "a calculated one from the Open Quantum Materials Database"}, "values": {"plasma_frequency_eV": 1.66, "rms_fermi_velocity_1e5_m_per_s": 1.95, "resistivity_times_mean_free_path_1e-16_ohm_m2": 39.0, "lowest_plasma_frequency_eV": 1.01, "highest_plasma_frequency_eV": 2.49, "resistivity_times_mean_free_path_along_best_axis_1e-16_ohm_m2": 18.3, "resistivity_times_mean_free_path_along_worst_axis_1e-16_ohm_m2": 89.3, "spin_polarisation_of_current_percent": 15}, "ground_state": {"method": "r²SCAN", "program": "dft", "energy_above_hull_meV_per_atom": 64, "magnetic_order": "ferromagnetic", "kind_of_order_is_decided_in_this_method": false}, "notes_on_the_results": {"notes": ["The plasma frequency is 1.01 eV in the ab plane and 2.49 along c, with a root mean square of 1.66.", "The resistivity times λ is 89.3 × 10⁻¹⁶ Ω m² in the ab plane and 18.3 along c, with a harmonic mean of 39.0.", "The mean plasma frequency is 1.25 eV for the majority spin and 1.08 eV for the minority spin, which add in squares. In these sums the two spins have 0.47 and 0.37 states per eV and atom, with root-mean-square velocities of 1.97 and 1.93 × 10⁵ m/s. With one relaxation time, the current's spin polarisation is 15%, in favour of the majority spin.", "The remaining notes are on the crystal's structure and ground state.", "The magnetic order is undecided, since the lowest states are too close to rank with confidence. DFT often gives a metal weak moments that the real one lacks, so this one's may not be real."]}, "run_times": {"this_property": ["r²SCAN single point with band energies, 5 runs (9 atoms, 468 k-points, spin-polarised): from 29 s (bands at 35 k-points) to 61 s (bands at 320 k-points) on 16 vCPUs (AMD EPYC), summing to 3.4 min.", "BoltzTraP2, band interpolation and Boltzmann transport, 3 runs (9 atoms): from 6 s (19 bands, 35 irreducible k-points) to 7 s (20 bands, 182 irreducible k-points) on 4 vCPUs (AMD EPYC), summing to 20 s.", "Together these used 55 vCPU-minutes."]}}